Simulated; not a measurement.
{"formula": "SrMgSn(PO4)2", "space_group": "P-1", "property": "band gap under pressure", "method": {"name": "r²SCAN, from cells of slightly less and more volume with the shape and atoms relaxed, at 0 K", "program": "dft", "known_error": "In our tests of r²SCAN on nine mostly stiff crystals without moments, the gap's dE/d ln V was on average 1.0 eV from the measured one and its dE/dP 7 meV per GPa, though a soft crystal's error per GPa can be many times that."}, "notes": ["The slopes leave out spin–orbit coupling, which can change them.", "The remaining notes are on the crystal's structure and ground state.", "The gap in r²SCAN is typically 20 to 30% too narrow, by our tests."], "caution": "The crystal's structure or ground state is in some doubt; see the notes after the results.", "structure": {"cell": {"a": 5.392, "b": 8.338, "c": 10.251, "alpha": 119.42, "beta": 107.34, "gamma": 87.21}, "sites": [["Sr", "2i", 0.107, 0.2461, 0.5052], ["Mg", "2i", 0.3831, 0.19, 0.8863], ["Sn", "2i", -0.0181, 0.716, 0.878], ["P", "2i", 0.1814, 0.7302, 0.246], ["P", "2i", 0.4484, 0.754, 0.7361], ["O", "2i", 0.0513, 0.2975, 0.8994], ["O", "2i", 0.1625, 0.9044, 0.3923], ["O", "2i", 0.1404, 0.567, 0.2745], ["O", "2i", 0.312, 0.2564, 0.3198], ["O", "2i", 0.3124, 0.9256, 0.7532], ["O", "2i", 0.2394, 0.5892, 0.6327], ["O", "2i", 0.4424, 0.7242, 0.2132], ["O", "2i", 0.5859, 0.7683, 0.9012]], "relaxed_in": "r²SCAN", "starting_structure": "a calculated one from the Materials Project"}, "values": {"gap_slope_with_pressure_meV_per_GPa": null, "gap_slope_with_log_volume_eV": null, "least_direct_gap_slope_with_log_volume_eV": null, "hydrostatic_bulk_modulus_GPa": null}, "ground_state": {"method": "r²SCAN", "program": "dft", "energy_above_hull_meV_per_atom": 46, "band_gap_eV": 3.97, "band_gap_with_spin_orbit_eV": 3.95, "magnetic_order": "none"}, "notes_on_the_results": {"notes": ["Under pressure the stress doesn't follow the strain smoothly, as happens near a transition, so the numbers that follow may be far off, and don't count as results. With 2% less and more volume (steps of 0.02 in ln V), and the shape and atoms relaxed, the pressure changes by +0.80 and −0.41 GPa, which is a bulk modulus of 30.1 GPa. Each 1% of volume changes a by 0.46%, b by 0.12% and c by 0.22%, and the angles too. The r²SCAN gap changes by −33 meV when squeezed and by +59 meV when stretched. Those make no single slope. The squeezed side alone gives a dE/d ln V of 1.67 eV and the stretched side 2.96, and neither counts as a result. The least direct gap changes by −33 meV when squeezed and by +59 meV when stretched. Those make no single slope. The squeezed side alone gives a dE/d ln V of 1.67 eV and the stretched side 2.96, and neither counts as a result.", "The remaining notes are on the crystal's structure and ground state.", "The crystal's relaxation moved far from the starting structure."]}, "run_times": {"this_property": ["r²SCAN relaxation in a fixed cell, 11 runs (26 atoms, 112 k-points): from 55 s (5 steps) to 2.1 min (8 steps) on 16 vCPUs (Intel Xeon), summing to 16 min.", "r²SCAN single point with band energies, 3 runs (26 atoms, 36 k-points, bands at 78 k-points): 18 to 24 s each on 16 vCPUs (Intel Xeon), summing to 64 s.", "Together these used 4.5 vCPU-hours."]}}